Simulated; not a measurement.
{"material": "amorphous SiO₂/largely crystalline HfO₂ with an oxide layer of 75% W and 25% Y", "family": "dipole layers between amorphous silica and largely crystalline hafnia", "design": {"dopant": "Y", "codopant": "W", "share": 75}, "added_cations_1e14_per_cm2": {"W": 5.44, "Y": 1.81}, "method": "Learned potentials made this structure. NEP89 quenched the two films, and PET-MAD relaxed them, and then, with every mass set to 25 u, melted the middle of the stack at 5000 K, held it at 3200 K for 4.5 ps, cooled it to 1400 K in 9 ps and then to 100 K, and relaxed it. r²SCAN at 500 eV (PAW, Γ point, dipole correction) then relaxed it for up to 12 steps, towards 0.12 eV/Å. Atoms tagged 0 stayed where the potentials put them, and those tagged 2 moved as one body. The undoped stacks' and crystalline oxides' values were calculated beforehand in the DFT code, with the same PAW files. A threshold shift is the vacuum step of a blank, which is the same stack with a layer of HfO₂, less this stack's.", "check_against_measurements": "This method missed its check: for six elements, differences between mean shifts were 0.32 V off, where 0.25 was allowed and predicting no change gives 0.44. That supports a large change's direction, and not its size. The other quantities are unchecked. No measured shift was compared for W. Measured with Y alone, in other stacks: −0.14 V for 0.1 nm of its oxide, and −0.22 V for 0.7 nm (Zheng et al., IEEE Transactions on Electron Devices, 2022).", "limits": "There is no silicon channel, gate metal or fixed charge, and the layer was put at the interface by hand. The potentials have no explicit long-range electrostatics. PET-MAD's energies favour large dipoles more than r²SCAN's do, so it probably exaggerates differences between layers. The slab's free faces can set its gap. The melt's height is fixed by an assumed volume for each oxide, which the added thickness mostly repeats.", "note": "This is one small glass. Its step scatters from glass to glass by 0.6 to 1.2 V, depending on the layer, so only the mean of many is a prediction. A state's shares are as the DFT code divides it among the atoms, and another division would give other shares.", "zero_of_the_shifts": "The blank only adds HfO₂ to HfO₂, which should shift nothing, yet its vacuum step lies 0.26 ± 0.05 V from that of the stack with no layer, for an unknown cause. So the zero of these shifts is unsure by about that much, and those from the blank were mostly more negative than the measured ones. This layer's mean shift is negative from the blank and positive from the stack with no layer, so the calculation doesn't show which way it moves a threshold.", "threshold_shift_of_all_cells_V": {"mean": -0.235, "standard_error": 0.076, "cells": 127, "mean_from_the_stack_with_no_layer": 0.027}, "r2SCAN": {"vacuum_step_hafnia_less_silica_eV": -2.441, "slab_gap_eV": 0.884, "highest_filled_state_shares": {"O": 0.94, "Si": 0.06, "Hf": 0.0, "W": 0.0, "Y": 0.0}, "lowest_empty_state_shares": {"O": 0.36, "Si": 0.0, "Hf": 0.05, "W": 0.58, "Y": 0.01}, "threshold_shift_V": 0.94, "largest_force_left_eV_per_angstrom": 0.078, "dopants": {"W": {"effective_coordination_number": 4.51, "oxygen_bond_angstrom": 1.84, "share_of_its_oxygens_on_Si": 0.15, "share_of_its_oxygens_on_Hf": 0.38}, "Y": {"effective_coordination_number": 5.19, "oxygen_bond_angstrom": 2.26, "share_of_its_oxygens_on_Si": 0.5, "share_of_its_oxygens_on_Hf": 0.08}}, "Si_O_Si_bridges": 44, "oxygens_on_one_Si": 8, "O_O_bonds": 0}, "structure_from_the_learned_potentials": {"cell_angstrom": [10.5, 10.5, 30.0], "elements": "O Si O O O O Si O O O Si O O O Si O O Si O Si O Si O O O Si O Si Si O Si Si O O O O Si O O O O O Si O O O O O Si Si Si Si O O O O O O O O Si O O Si Si Si O O Si O Si O O Hf O Hf Hf Hf Hf O Hf O Hf Hf O O Hf O Hf O Hf O Hf O O Hf O O O Hf O Hf O O O O O O O O O O Hf O O O O O O O O O O O Hf Hf Hf O Hf O O Hf O O O O Hf O Hf O Hf O O O O W O O O O W O W W O O O O O W O O W O O O Y O O O O Y O", "tags": "01010000100110100100010101110100001000111101111011010101101111101001001111221122122112121211222211111221222112212122211112221221111212111222212111111111111111111111111111111", "positions_angstrom": [[2.121, 7.28, 5.029], [6.425, 9.014, 9.686], [10.264, 1.556, 7.764], [8.707, 8.963, 16.248], [2.691, 8.242, 7.518], [8.355, 8.876, 6.583], [4.831, 10.38, 5.912], [0.05, 10.174, 5.803], [7.265, 0.15, 12.646], [6.27, 8.581, 8.151], [0.687, 0.964, 6.54], [3.043, 9.84, 12.066], [1.509, 2.43, 9.624], [10.127, 7.461, 5.4], [2.467, 9.887, 13.607], [0.096, 8.623, 7.816], [5.405, 4.219, 6.179], [5.228, 5.171, 9.961], [1.073, 3.748, 7.369], [0.381, 2.865, 8.523], [3.674, 9.359, 5.334], [9.405, 2.904, 11.058], [3.021, 3.514, 5.506], [9.132, 9.145, 11.455], [0.8, 4.905, 5.045], [5.362, 4.438, 13.929], [6.677, 5.33, 10.594], [4.448, 2.712, 11.662], [0.868, 6.426, 5.612], [2.862, 2.821, 11.921], [1.425, 3.586, 5.793], [3.498, 0.993, 8.135], [4.831, 1.484, 5.438], [4.603, 10.494, 7.505], [7.267, 10.379, 9.979], [6.742, 6.724, 6.421], [9.913, 8.779, 6.353], [4.023, 2.496, 7.737], [3.275, 0.612, 9.671], [1.807, 4.793, 10.408], [7.157, 7.846, 10.477], [8.572, 6.496, 12.081], [6.857, 8.356, 6.665], [4.063, 6.126, 10.551], [4.629, 10.202, 17.302], [9.695, 3.414, 9.525], [4.84, 3.607, 10.397], [1.055, 6.288, 7.231], [2.444, 6.255, 10.65], [7.578, 5.246, 11.931], [1.317, 7.613, 8.121], [8.753, 7.628, 10.864], [0.813, 2.128, 5.39], [1.506, 0.608, 13.858], [2.126, 0.716, 7.283], [4.834, 1.115, 11.592], [0.326, 3.1, 11.929], [6.137, 9.443, 5.669], [9.086, 1.337, 11.147], [1.818, 7.322, 9.645], [3.992, 10.362, 10.884], [9.665, 7.037, 9.741], [6.58, 5.149, 13.19], [5.452, 5.758, 6.792], [8.2, 10.479, 11.342], [3.242, 7.932, 6.001], [4.287, 6.706, 6.185], [4.948, 9.206, 10.367], [4.372, 2.923, 6.194], [5.309, 5.519, 8.399], [1.65, 3.307, 10.977], [8.33, 3.801, 11.829], [4.476, 9.587, 21.221], [5.893, 3.191, 17.211], [2.632, 3.405, 22.95], [4.382, 4.819, 23.436], [4.331, 5.646, 19.382], [9.65, 3.366, 20.834], [4.382, 10.066, 23.449], [6.136, 5.931, 23.156], [6.28, 8.545, 20.852], [9.631, 3.401, 22.954], [0.882, 4.816, 23.436], [2.556, 8.622, 20.763], [2.688, 4.514, 19.4], [2.632, 0.679, 23.153], [9.827, 8.518, 20.89], [4.381, 8.692, 24.921], [0.793, 0.704, 19.656], [7.878, 3.443, 24.909], [4.543, 0.544, 19.208], [3.831, 10.086, 14.603], [9.633, 2.15, 24.538], [2.631, 8.653, 22.966], [4.378, 3.447, 24.907], [0.883, 10.064, 23.449], [7.844, 2.088, 21.111], [7.913, 6.656, 17.67], [0.841, 1.998, 21.162], [7.743, 5.757, 19.515], [0.906, 7.472, 20.616], [7.884, 4.817, 23.439], [0.881, 6.251, 24.967], [3.482, 7.364, 19.614], [4.382, 1.008, 24.966], [6.129, 3.406, 22.952], [6.129, 8.654, 22.966], [0.969, 4.271, 17.649], [7.826, 4.61, 21.255], [0.882, 1.006, 24.968], [0.885, 3.445, 24.907], [8.242, 7.375, 20.559], [2.632, 7.398, 24.545], [4.273, 2.016, 20.71], [7.887, 6.25, 24.97], [9.632, 0.674, 23.158], [6.134, 0.679, 23.156], [0.824, 4.484, 21.354], [6.125, 4.385, 19.058], [7.893, 9.829, 21.333], [2.336, 2.926, 15.906], [9.633, 5.929, 23.152], [9.63, 8.65, 22.965], [4.382, 6.252, 24.965], [6.072, 3.119, 20.799], [7.88, 10.064, 23.451], [6.132, 2.154, 24.537], [9.336, 4.529, 19.084], [2.469, 3.237, 20.881], [6.297, 1.831, 19.099], [2.019, 2.207, 18.909], [2.633, 2.155, 24.535], [4.09, 4.678, 17.432], [2.631, 5.931, 23.151], [8.155, 0.61, 17.602], [2.77, 8.355, 16.803], [7.969, 0.656, 19.677], [7.882, 1.005, 24.971], [9.634, 7.397, 24.545], [0.882, 8.692, 24.921], [6.134, 7.4, 24.547], [4.462, 4.606, 21.235], [7.877, 8.691, 24.923], [6.492, 1.478, 15.734], [1.93, 8.418, 13.973], [9.742, 3.475, 17.301], [9.705, 9.891, 19.399], [0.901, 9.937, 21.343], [5.959, 6.772, 19.993], [7.576, 6.712, 14.942], [2.781, 6.689, 13.94], [2.608, 10.174, 19.394], [2.648, 3.459, 17.582], [7.907, 0.222, 15.928], [2.112, 6.573, 12.201], [7.903, 3.331, 17.278], [3.973, 5.195, 13.608], [6.271, 9.831, 19.339], [9.636, 1.989, 19.288], [7.354, 7.69, 16.288], [10.487, 1.903, 16.88], [1.787, 5.911, 15.073], [4.249, 8.858, 16.166], [4.191, 2.182, 17.797], [5.539, 7.653, 16.897], [5.669, 4.062, 15.443], [0.498, 2.246, 14.676], [4.266, 7.53, 14.66], [9.836, 4.05, 15.636], [6.52, 9.459, 15.321], [5.196, 2.961, 13.11], [5.668, 0.693, 13.8], [9.099, 0.939, 14.845]]}, "structure_after_r2SCAN": {"cell_angstrom": [10.5, 10.5, 30.0], "elements": "O Si O O O O Si O O O Si O O O Si O O Si O Si O Si O O O Si O Si Si O Si Si O O O O Si O O O O O Si O O O O O Si Si Si Si O O O O O O O O Si O O Si Si Si O O Si O Si O O Hf O Hf Hf Hf Hf O Hf O Hf Hf O O Hf O Hf O Hf O Hf O O Hf O O O Hf O Hf O O O O O O O O O O Hf O O O O O O O O O O O Hf Hf Hf O Hf O O Hf O O O O Hf O Hf O Hf O O O O W O O O O W O W W O O O O O W O O W O O O Y O O O O Y O", "tags": "01010000100110100100010101110100001000111101111011010101101111101001001111221122122112121211222211111221222112212122211112221221111212111222212111111111111111111111111111111", "positions_angstrom": [[2.121, 7.28, 5.029], [6.634, 9.017, 9.654], [10.264, 1.556, 7.764], [9.197, 9.219, 15.724], [2.691, 8.242, 7.518], [8.355, 8.876, 6.583], [4.831, 10.38, 5.912], [0.05, 10.174, 5.803], [7.564, 0.19, 12.652], [6.27, 8.581, 8.151], [0.687, 0.964, 6.54], [3.272, 9.871, 12.058], [1.564, 2.472, 9.602], [10.127, 7.461, 5.4], [2.778, 10.036, 13.603], [0.096, 8.623, 7.816], [5.405, 4.219, 6.179], [5.393, 5.192, 9.945], [1.073, 3.748, 7.369], [0.381, 2.865, 8.523], [3.674, 9.359, 5.334], [9.536, 2.924, 11.08], [3.021, 3.514, 5.506], [9.375, 9.139, 11.382], [0.8, 4.905, 5.045], [5.592, 4.613, 13.775], [6.929, 5.287, 10.368], [4.585, 2.764, 11.631], [0.868, 6.426, 5.612], [2.99, 2.845, 11.889], [1.425, 3.586, 5.793], [3.498, 0.993, 8.135], [4.831, 1.484, 5.438], [4.603, 10.494, 7.505], [7.482, 10.381, 9.968], [6.742, 6.724, 6.421], [9.913, 8.779, 6.353], [4.023, 2.496, 7.737], [3.397, 0.629, 9.696], [2.028, 4.857, 10.434], [7.478, 7.834, 10.296], [8.846, 6.459, 11.89], [6.857, 8.356, 6.665], [4.296, 6.15, 10.658], [5.082, 10.475, 17.124], [9.749, 3.456, 9.547], [4.986, 3.636, 10.369], [1.055, 6.288, 7.231], [2.664, 6.332, 10.651], [7.776, 5.29, 11.746], [1.317, 7.613, 8.121], [9.084, 7.624, 10.708], [0.813, 2.128, 5.39], [1.892, 0.811, 13.838], [2.126, 0.716, 7.283], [5.024, 1.182, 11.577], [0.479, 3.198, 11.914], [6.137, 9.443, 5.669], [9.327, 1.342, 11.126], [2.079, 7.348, 9.598], [4.204, 10.399, 10.869], [10.076, 7.066, 9.66], [6.652, 5.389, 12.891], [5.452, 5.758, 6.792], [8.452, 10.471, 11.306], [3.242, 7.932, 6.001], [4.287, 6.706, 6.185], [5.201, 9.25, 10.423], [4.372, 2.923, 6.194], [5.309, 5.519, 8.399], [1.792, 3.369, 10.922], [8.429, 3.784, 11.857], [5.178, 10.068, 20.938], [6.547, 3.524, 16.967], [3.327, 3.864, 22.665], [5.077, 5.278, 23.151], [5.022, 6.09, 19.07], [10.332, 3.826, 20.547], [5.076, 10.525, 23.164], [6.831, 6.39, 22.87], [6.966, 8.977, 20.56], [10.326, 3.86, 22.669], [1.576, 5.276, 23.151], [3.231, 9.069, 20.502], [3.377, 4.974, 19.122], [3.326, 1.138, 22.868], [10.513, 8.979, 20.602], [5.076, 9.152, 24.636], [1.475, 1.16, 19.385], [8.573, 3.903, 24.623], [5.208, 0.93, 18.943], [4.174, 10.244, 14.542], [10.328, 2.61, 24.252], [3.326, 9.112, 22.681], [5.073, 3.906, 24.621], [1.578, 10.524, 23.164], [8.524, 2.539, 20.803], [8.476, 7.036, 17.35], [1.51, 2.456, 20.891], [8.412, 6.199, 19.232], [1.588, 7.934, 20.328], [8.579, 5.276, 23.154], [1.576, 6.71, 24.681], [4.225, 7.81, 19.433], [5.077, 1.467, 24.681], [6.824, 3.866, 22.667], [6.824, 9.113, 22.681], [1.621, 4.627, 17.404], [8.54, 5.08, 20.982], [1.577, 1.466, 24.682], [1.58, 3.904, 24.621], [8.935, 7.857, 20.19], [3.327, 7.857, 24.26], [4.954, 2.464, 20.438], [8.582, 6.71, 24.684], [10.326, 1.133, 22.873], [6.829, 1.138, 22.87], [1.504, 4.945, 21.064], [6.797, 4.8, 18.776], [8.569, 10.286, 21.044], [2.987, 3.301, 15.638], [10.328, 6.388, 22.866], [10.325, 9.11, 22.679], [5.077, 6.711, 24.68], [6.731, 3.551, 20.518], [8.575, 10.524, 23.166], [6.827, 2.614, 24.251], [9.985, 4.954, 18.784], [3.156, 3.693, 20.591], [6.954, 2.219, 18.825], [2.698, 2.652, 18.67], [3.328, 2.614, 24.25], [4.724, 5.096, 17.13], [3.326, 6.39, 22.865], [8.843, 0.871, 17.273], [3.228, 8.577, 16.847], [8.648, 1.089, 19.372], [8.577, 1.465, 24.686], [10.328, 7.856, 24.26], [1.577, 9.151, 24.636], [6.829, 7.859, 24.262], [5.152, 5.049, 20.951], [8.572, 9.15, 24.637], [7.019, 1.732, 15.55], [2.191, 8.605, 14.03], [10.376, 3.825, 17.062], [10.394, 10.351, 19.124], [1.568, 10.396, 21.079], [6.651, 7.16, 19.793], [7.834, 6.947, 14.656], [3.022, 6.876, 13.934], [3.263, 10.615, 19.161], [3.307, 3.874, 17.29], [8.464, 0.511, 15.621], [2.333, 6.706, 12.21], [8.549, 3.592, 17.057], [4.163, 5.331, 13.668], [6.958, 10.226, 19.031], [10.305, 2.437, 18.991], [7.788, 7.996, 15.967], [11.128, 2.265, 16.608], [2.032, 6.144, 15.096], [4.668, 9.04, 16.095], [4.833, 2.566, 17.535], [6.017, 7.88, 16.786], [6.206, 4.272, 15.197], [1.046, 2.618, 14.391], [4.549, 7.71, 14.622], [10.411, 4.414, 15.408], [6.896, 9.716, 15.242], [5.349, 3.099, 13.05], [5.975, 0.877, 13.753], [9.611, 1.339, 14.58]]}, "run_times": ["melt and quench of 2 cells with the learned potential PET-MAD, 64 runs (173 atoms): 2,105 to 6,368 s each on 4 vCPUs (AMD EPYC, Intel Xeon).", "r²SCAN relaxation, 128 runs (173 atoms): 142 to 796 s each on 16 vCPUs (AMD EPYC, Intel Xeon).", "HSE06 single point, 4 runs (173 atoms): 520 to 941 s each on 16 vCPUs (AMD EPYC, Intel Xeon)."]}